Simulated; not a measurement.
{"formula": "HfZrO4", "space_group": "P-1", "property": "point defect", "of": {"defect": "Hf on Zr's site"}, "method": {"name": "HSE06 supercell at one k-point, with the atoms relaxed from where r²SCAN left them after a search in PBEsol, and corrected for its size, with r²SCAN's changes of energy in a larger supercell of 144 atoms", "program": "VASP 6.6.1, with our DFT code for the band gap and the permittivities, and pydefect 0.10.1 for the correction", "known_error": "This sort of defect wasn't checked systematically, but donors' levels deeper than 0.1 eV were 0.3 eV from measured ones on average, and anion vacancies' 0.5 eV; those tests had no larger supercell and no relaxation in the hybrid."}, "notes": ["Charges from +2 to −2 were calculated, in a supercell of 72 atoms whose images lie 9.5 Å apart. There, at one mean-value k-point, away from Γ, VASP relaxed 42 defect structures with PBEsol, and then, with r²SCAN, the best at each charge that the defect held. A relaxation stops, often at its first step in the second functional, once it is predicted to gain under 4 meV more in the first or 8 meV in the second, and that gain is counted. One that runs out of steps may have up to 50 meV left. The size correction (after Kumagai and Oba) uses a static permittivity of 16 to 21 by axis.", "Where Hf has a partly filled d or f shell, its levels are less sure, since its starting structures and spins are r²SCAN's, and a hybrid too can misplace such a shell.", "An electron that might trap itself beside it wasn't sought. This Hf has no valence electron left to give once the defect's charge is 0, so at +2 the further holes are on the host's atoms, some of which may have formed a new bond. Only the nearest neighbours are listed, so longer bonds may be left out.", "The remaining notes are on the crystal's structure and ground state.", "The gap in r²SCAN is typically 20 to 30% too narrow, by our tests."], "caution": "Some of these results are doubtful; see the notes after them.", "structure": {"cell": {"a": 5.134, "b": 5.204, "c": 5.313, "alpha": 89.89, "beta": 80.57, "gamma": 89.85}, "sites": [["Hf", "2i", 0.223, 0.4588, 0.2084], ["Zr", "2i", 0.2246, 0.0427, 0.7095], ["O", "2i", 0.0505, 0.7553, 0.9783], ["O", "2i", 0.052, 0.7404, 0.4781], ["O", "2i", 0.429, 0.1673, 0.3436], ["O", "2i", 0.4319, 0.3343, 0.8448]], "relaxed_in": "r²SCAN", "starting_structure": "an ordered model of a disordered alloy, made by putting other elements into a structure from the Materials Project or the Crystallography Open Database and relaxing it with the learned potential PET-OMat"}, "values": {"host_band_gap_eV": 5.43, "stable_charges": null, "transition_levels": [{"charges": "+2/0", "above_valence_band_eV": null, "below_conduction_band_eV": null}]}, "ground_state": {"method": "r²SCAN", "program": "our DFT code", "energy_above_hull_meV_per_atom": 0, "magnetic_order": "none"}, "notes_on_the_results": {"notes": ["VASP then relaxed the perfect cell and three of the defect's structures in HSE06, on the same lattice. The perfect cell's atoms moved by up to 0.01 Å, which gained 0.03 eV, and the defect's structures were given the same moves beforehand. The valence-band top is the perfect cell's highest level, moved by r²SCAN's step from its k-point to the true top. The gap of 5.43 eV is HSE06's by our DFT code on r²SCAN's structure, plus the 0.05 eV by which relaxing widened it at the cell's k-point. These values leave out spin–orbit coupling, which hardly changes the ground state's gap.", "The study in r²SCAN has these doubts. A hole traps itself beside it by 0.45 eV, and in the perfect crystal by 0.35 eV, so the defect hardly binds it, and the energy and levels at a charge of +1 aren't counted. Whether a charge more positive than 0 is stable isn't known, since that turns on an energy that this method can't give. The hybrid started only from its structures, so a level beside a charge of +1 isn't settled here either.", "With r²SCAN, VASP also relaxed the states that are stable or nearly so in a larger supercell, of 144 atoms whose images lie 12.4 Å apart, and corrected them likewise. That changed their energies by +0.09 eV at +2, +0.01 eV at +1 and 0.00 eV at 0. HSE06 wasn't run in that cell, and its energies at those charges are given the same changes.", "As the Fermi level rises through the gap, the defect's charge seems to go from +2 to 0. (+2/0) isn't settled, and came out 0.56 eV above the valence-band top and 4.87 eV below the conduction-band bottom. It takes more than one electron at once (negative U), and there the charge +1 lies 0.35 eV higher. No negative state was found to be stable in the gap.", "Counting from the valence-band top, the study from r²SCAN's energies, in HSE06's gap of 5.38 eV on r²SCAN's structure, has (+2/+1) unsettled at 0.38 eV; (+1/0) at 0.45 eV. That study's energy at a charge of +1 isn't plain r²SCAN's, whose self-interaction tends to spread a carrier. The trapped hole's energy is taken from its orbital, as calculated in the same structure without that carrier. Not all of that study's levels are settled.", "At a charge of 0, it has 7 O at 2.05 to 2.25 Å, where Zr had 7 O at 2.05 to 2.27 Å. At a charge of +2, it has 7 O at 2.04 to 2.25 Å, where Zr had 7 O at 2.05 to 2.27 Å, and one O atom has moved 0.9 Å off its site.", "The defect's own relaxation in HSE06 gained 0.03 eV at +2, 0.02 eV at +1 and 0.00 eV at 0. With self-interaction taken out, the study in r²SCAN traps a hole 0.45 eV from the valence-band top, at a charge of +1. Methods can differ by half an eV or more on such a carrier, even on one structure.", "The following capture's numbers are only for information, and aren't settled, since one of its two states isn't counted as stable. At a charge of +2 the defect can capture an electron from the conduction-band bottom, which frees 4.52 eV. The atoms then move, by 5.9 amu^½ Å in mass-weighted distance, and give 4.05 eV to phonons, so the emission peaks at 0.47 eV. Of that relaxation, 0.31 eV is the correction for the cell's size, mostly for the ions' polarisation beyond it. The motion and its forces are only those within the cell. By the forces that set off that motion, the phonons' mean energy is 59 meV, and so the Huang–Rhys factor is 69. That makes the band 1.15 eV wide at half its height in the cold, and 1.27 eV at 300 K. The two states' parabolas cross 0.01 eV up, which is the classical barrier to capture without light. Any error in HSE06's gap passes into these energies. This capture is at the level (+2/+1), 0.91 eV above the valence-band top and 4.52 eV below the conduction-band bottom. That isn't among the levels above, since the state at a charge of +1 misses being stable by 0.35 eV where it comes nearest. In that state, with one unpaired electron and 65% of the atoms' spin on one O, it has 7 O at 2.05 to 2.24 Å, where Zr had 7 O at 2.05 to 2.27 Å.", "HSE06 often makes so wide a gap too narrow, by a few tenths of an eV or, in the widest, by over 2 eV, so levels may lie further from one edge or both than is given, and one just inside the true gap may be missed."]}, "run_times": {"this_property": ["Our DFT code, r²SCAN single point (12 atoms, 72 k-points): 6 s on 4 vCPUs (AMD EPYC).", "Our DFT code, HSE06 single point with band energies (12 atoms, 48 k-points, bands at 5 k-points): 41 s on 16 vCPUs (AMD EPYC).", "Our DFT code, r²SCAN single point with band energies (12 atoms, 160 k-points, bands at 4 k-points): 9 s on 4 vCPUs (AMD EPYC).", "Our DFT code, r²SCAN DFPT Γ-point phonons, permittivity and Born charges with their ground state (12 atoms, 72 k-points, further k-points of its own for the field's response): 25 s on 16 vCPUs (AMD EPYC).", "pydefect, finite-size charge corrections, 54 runs: 2 to 4 s each on 4 vCPUs, summing to 2.1 min.", "Its runs, timed or not, include those on the perfect crystal, and the semilocal search for the defect's structures."]}}